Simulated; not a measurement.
{"formula": "SrSnSi3O9", "space_group": "P-6c2", "property": "surface energy and band edges", "of": {"face": "(1 1 -2 0)", "termination": "SiO2, with O at 0.10 Å beneath it as cut"}, "method": {"name": "r²SCAN on a slab, with HSE06 for the band edges that are marked so", "program": "dft", "known_error": "In our tests on ten faces, ionisation energies were on average 0.4 eV off in HSE06 and 0.8 in r²SCAN, and up to 1.1 and 1.7 too low (MgO), and seven faces' affinities 0.3 and 0.4 eV off on average, and up to 0.9 and 1.2; the surface energy is untested."}, "notes": ["The cut parts groups that share a corner in the crystal, and leaves the bridging O on only one of them. Such a face may bond again in a way that wasn't found, and lie much lower.", "The band edges are the crystal's own, and leave out the face's states in the gap.", "The cut parts a slightly buckled plane of atoms, and a face that ends in the whole plane can have very different values.", "The cut breaks 3.5 Si–O (1.63 to 1.64 Å), 3.5 Sn–O (2.05 Å) and 3.5 Sr–O (2.64 Å) bonds per nm², for the two new faces together.", "The slab is bare and stoichiometric. A learned potential (PET-OMat) chose its cut and starting positions, from which r²SCAN relaxed it, with its middle held. A reconstruction may have been missed.", "The values leave out spin–orbit coupling.", "The remaining notes are on the crystal's structure and ground state.", "The gap in r²SCAN is typically 20 to 30% too narrow, by our tests."], "caution": "Some of these results are doubtful; see the notes after them.", "values": {"surface_energy_J_per_m2": 1.54, "ionisation_energy_eV": 8.22, "electron_affinity_eV": 3.65, "ionisation_energy_hse06_eV": 9.07, "electron_affinity_hse06_eV": 3.34, "gap_at_face_eV": 0.73, "filled_surface_states_above_valence_top_eV": 2.04, "empty_surface_states_below_conduction_bottom_eV": 1.79, "tensile_surface_stress_averaged_over_directions_N_per_m": 1.5, "outer_atoms_move_out_from_slab_middle_A": {"O": -0.13, "Si": -0.59}}, "structure": {"cell": {"a": 6.614, "c": 9.902}, "sites": [["Sr", "2a", 0, 0, 0], ["Sn", "2c", "1/3", "2/3", 0], ["Si", "6k", 0.4379, 0.0497, 0.25], ["O", "6k", 0.4157, 0.2852, 0.25], ["O", "12l", 0.0873, 0.3969, 0.1135]], "relaxed_in": "r²SCAN", "starting_structure": "a guess, made by putting other elements into another crystal's structure, and relaxing or resizing it with learned potentials", "slab": {"atoms": 168, "thickness_A": 19.8, "surface_cell": {"a": 9.9, "b": 11.46, "gamma": 90.0}}}, "ground_state": {"method": "r²SCAN", "program": "dft", "energy_above_hull_meV_per_atom": 0, "magnetic_order": "none"}, "notes_on_the_results": {"notes": ["Relaxing forms new Si–O bonds of 1.78 Å in place of severed ones.", "It moves Si atoms by up to 1.8 Å, so the values are of a face that has rearranged, and may no longer end as it was cut.", "The face's states suggest that broken Si–O bonds are left dangling, and a face that rebonds can have a far lower energy and other band edges."]}, "run_times": {"this_property": ["The learned potential PET-OMat, first guess at the structure, which DFT may not use (28 atoms): 7 s on 4 vCPUs (Intel Xeon).", "The learned potential PET-OMat, screening and relaxations of candidate slabs, 6 runs: from 2.2 min (at most 128 atoms, 1 face) to 10 min (at most 128 atoms, 9 faces) on 16 vCPUs (Intel Xeon), summing to 28 min.", "r²SCAN single point, 18 runs: from 27 s (56 atoms, 24 k-points) to 16 min (140 atoms, 45 k-points, cell with vacuum) on 16 vCPUs (Intel Xeon), summing to 76 min.", "r²SCAN single point, 4 runs (28 atoms): from 50 s (60 k-points) to 67 s (99 k-points) on 4 vCPUs (Intel Xeon), summing to 3.7 min.", "r²SCAN relaxation in a fixed cell, 4 runs (cell with vacuum): from 74 s (112 atoms, 6 k-points, 6 steps) to 6.5 min (168 atoms, 6 k-points, 11 steps) on 16 vCPUs (Intel Xeon), summing to 14 min.", "r²SCAN single point with band energies, 2 runs (168 atoms, cell with vacuum): 6.4 min (8 k-points, bands at 14 k-points) and 9.3 min (9 k-points, bands at 12 k-points) on 16 vCPUs (Intel Xeon).", "r²SCAN single point with band energies, 2 runs (28 atoms, bands at 1 k-point): 18 s (18 k-points) and 20 s (48 k-points) on 4 vCPUs (Intel Xeon).", "HSE06 single point with band energies (28 atoms, 18 k-points, bands at 1 k-point): 30 s on 16 vCPUs (AMD EPYC).", "HSE06 single point, 2 runs (112 atoms, 4 k-points, cell with vacuum): 6.5 to 11 min each on 16 vCPUs (Intel Xeon).", "Together these used 41 vCPU-hours.", "These runs were for 6 cuts of its faces together."]}}